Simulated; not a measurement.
{"formula": "CuVO3", "space_group": "Im-3", "property": "Raman spectrum", "method": {"name": "harmonic modes at Γ, from force constants by displacements in r²SCAN", "program": "The DFT code, with our own scripts for the modes and their symmetries", "known_error": "In our tests on 8 metals, half of 23 measured Raman lines were met within 2.1%, but three were 13 to 15% off; none of those crystals had an imaginary mode at Γ."}, "notes": ["Only a few kinds of bond are examined in naming a mode's motion, so it may also stretch others.", "The lines' areas aren't calculated.", "Scattering by magnons is left out.", "The k-points can move a metal's low modes far: in our tests a denser mesh raised one by half in one metal, and made a large imaginary one real in another.", "The remaining notes are on the crystal's structure and ground state.", "A real form can lie above another if it is made at high pressure or temperature. DFT can also misrank two forms, as r²SCAN puts rutile above anatase, and hcp Co above bcc.", "r²SCAN binds monovalent Cu in oxides too weakly against divalent Cu and the metal, by about 0.1 eV for each Cu atom in our test against measurement. So it makes Cu₂O unstable against CuO and Cu, though the real one is stable.", "Without a U, r²SCAN can turn an insulating oxide or halide with moments into a metal.", "r²SCAN can give a metal moments that are too large, or that the real one lacks, and can choose the wrong order."], "caution": "Some of these results are doubtful; see the notes after them.", "values": {"lines_allowed_by_symmetry": 8, "strongest_line_cm-1": null, "strongest_line_percent_of_area": null, "strongest_line_efficiency_1e-9_per_cm_per_sr": null, "total_efficiency_1e-9_per_cm_per_sr": null, "lines": [{"frequency_cm-1": 241, "symmetry": "Eg", "kinetic_energy_and_motion": "O 100%"}, {"frequency_cm-1": 268, "symmetry": "Tg", "kinetic_energy_and_motion": "O 100%"}, {"frequency_cm-1": 409, "symmetry": "Tg", "kinetic_energy_and_motion": "O 100%; stretches Cu–O"}, {"frequency_cm-1": 429, "symmetry": "Ag", "kinetic_energy_and_motion": "O 100%"}, {"frequency_cm-1": 466, "symmetry": "Ag", "kinetic_energy_and_motion": "O 100%; stretches Cu–O"}, {"frequency_cm-1": 473, "symmetry": "Tg", "kinetic_energy_and_motion": "O 100%; stretches V–O"}, {"frequency_cm-1": 532, "symmetry": "Eg", "kinetic_energy_and_motion": "O 100%; stretches Cu–O"}, {"frequency_cm-1": 600, "symmetry": "Tg", "kinetic_energy_and_motion": "O 100%; stretches V–O"}], "optical_modes_by_where_symmetry_allows_them": {"Raman": "2Ag + 2Eg + 4Tg", "infrared": "11Tu", "neither Raman nor infrared": "2Au + 2Eu"}}, "structure": {"cell": {"a": 7.217}, "sites": [["Cu", "2a", 0, 0, 0], ["Cu", "6b", 0, 0.5, 0.5], ["V", "8c", 0.25, 0.25, 0.25], ["O", "24g", 0, 0.1847, 0.3023]], "relaxed_in": "r²SCAN", "starting_structure": "a calculated one from the Materials Project"}, "ground_state": {"method": "r²SCAN", "program": "dft", "energy_above_hull_meV_per_atom": 76, "magnetic_order": "ferrimagnetic"}, "notes_on_the_results": {"notes": ["In r²SCAN the crystal has no gap, so any laser would be in resonance.", "An imaginary frequency means that in r²SCAN the crystal would distort along that vibration. Moving the atoms along the vibration at 108i cm⁻¹ would lower the space group to I23.", "An imaginary mode, Au at 108i cm⁻¹, isn't Raman-active, and so isn't among the lines.", "Its harmonic spectrum, by frozen waves, has a mode of 108i cm⁻¹ at Γ, so the crystal may distort at 0 K, and all of this is for the undistorted structure. r²SCAN can invent an imaginary mode in a magnetic metal: in our test it gave a stable ferromagnet (hcp Co) a large one, in two programs.", "The remaining notes are on the crystal's structure and ground state.", "The crystal lies 76 meV per atom above another structure of this formula, one from the Materials Project in space group R-3."]}, "run_times": {"this_property": ["r²SCAN finite-difference Γ-point phonons with their ground state (20 atoms, 8×8×8 k-mesh, spin-polarised): 16 min on 16 vCPUs (AMD EPYC)."]}}